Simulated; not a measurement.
{"formula": "PaPuO4", "space_group": "R-3m", "property": "magnetic ground state among collinear orders", "method": {"name": "r²SCAN+U (U = 1 eV on Pu)", "program": "dft", "known_error": "Our tests don't give its error for the magnetic order of a compound of Np or Pu, and it can choose the wrong order, or give one to a crystal that really has none."}, "notes": ["The moments are spins alone, and a site's is that within a sphere whose radius is about 0.4 of its atom's shortest bond.", "The values with spin–orbit coupling rest on a further run, with no atom moved and the spins started along c. All the others leave it out. A small change in an actinide's spin doesn't show that the coupling matters little.", "Few compounds of Pa have been made, so a missing competing phase is likelier than usual.", "The moments on plutonium are the spins alone, without the orbital moment, which opposes the spin and is usually as large or larger. The real moments on plutonium, and their order, may be quite different, or they may vanish. With five 5f electrons plutonium's real moment is about 1 μB at most, and with six it is zero, so a larger spin here doesn't mean a larger real moment.", "The ground state's two gaps alone don't show whether spin–orbit coupling has inverted the bands.", "With spin–orbit coupling a gap in r²SCAN+U is usually too narrow, unless the bands are inverted, so it needn't be nearer the real one than the gap without.", "The nearest spins form triangles, whose three spins can't all be opposed. So a non-collinear order, which this search leaves out, may be lower."], "caution": "Some of these results are doubtful; see the notes after them.", "values": {"magnetic_order": "antiferromagnetic", "kind_of_order_is_decided_in_this_method": true, "net_moment_μB_per_formula_unit": 0.0, "site_moments_μB": {"Pu": [4.44, -4.44]}, "with_spin_orbit": {"sizes_of_spin_moments_μB": {"Pu": 4.27}}, "without_it_on_the_same_k_points": {"sizes_of_spin_moments_μB": {"Pu": 4.44}}, "list_of_orders": [{"order": "the ground state's order (spins opposed in all of the Pu–Pu pairs at 3.89 Å, none at 3.91 Å, 2/3 at 6.63 Å, none at 6.72 Å and all at 6.76 Å)", "energy_meV_per_magnetic_atom": -5.6}, {"order": "spins opposed in all of the Pu–Pu pairs at 3.89 Å, none at 3.91 Å, 1/3 at 6.63 Å, none at 6.72 Å and all at 6.76 Å", "energy_meV_per_magnetic_atom": -5.1}, {"order": "spins opposed in half of the Pu–Pu pairs at 3.89 Å, all at 3.91 Å, 2/3 at 6.63 Å, all at 6.72 Å and half at 6.76 Å", "energy_meV_per_magnetic_atom": -4.2}, {"order": "spins opposed in half of the Pu–Pu pairs at 3.89 Å, all at 3.91 Å, 2/3 at 6.63 Å, none at 6.72 Å and half at 6.76 Å", "energy_meV_per_magnetic_atom": -4.2}, {"order": "parallel spins", "energy_meV_per_magnetic_atom": 0}]}, "structure": {"cell": {"a": 3.895, "c": 18.72}, "sites": [["Pa", "3a", 0, 0, 0], ["Pu", "3b", 0, 0, 0.5], ["O", "6c", 0, 0, 0.1167], ["O", "6c", 0, 0, 0.3676]], "relaxed_in": "r²SCAN+U (U = 1 eV on Pu)", "starting_structure": "a calculated one from the Alexandria database"}, "ground_state": {"method": "r²SCAN+U", "program": "dft", "energy_above_hull_meV_per_atom": 0}, "notes_on_the_results": {"notes": ["By their coarse meshes of k-points, the list's energies can be several meV off.", "Spins are opposed in 2/3 of the Pu–Pu pairs at 3.89 Å. The spins form alternating (012) layers, 3.2 Å apart.", "This is the lowest state found from seven collinear starts. The list's distances and energies, per Pu, are from rougher runs with fewer k-points, on the structure relaxed from parallel spins. With the full k-points, and relaxed only where that promised a gain, this state lies 5.6 meV per Pu below parallel spins. Relaxing this order promised next to no gain, so its structure is the one to which the parallel start relaxed. The list leaves out further states, from −3.9 up.", "An order of the f orbitals strains the crystal by up to 0.4%, which is averaged out in the structure that is given.", "The electrons with a U may settle in several states, and this is the lowest that a search found in this cell. The orbitals with a U have less symmetry than the starting structure, and the atoms were free to follow."]}}